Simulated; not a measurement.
{"formula": "Mg4CoIn", "space_group": "Immm", "property": "altermagnetism and spin splitting", "method": {"name": "r²SCAN", "program": "dft", "known_error": "Its classing of a given order agreed with a second analysis for all 137 antiferromagnets in our tests, so it is as sure as the calculated order and structure."}, "notes": ["The remaining notes are on the crystal's structure and ground state.", "r²SCAN puts the magnetic metals Cr, Fe and Co too low in energy beside many of their compounds, so one that has been made can seem unstable, most of all where that element is among its competing phases.", "r²SCAN can give a metal moments that are too large, or that the real one lacks, and can choose the wrong order."], "caution": "The crystal's structure or ground state is in some doubt; see the notes after the results.", "values": {"is_altermagnet": false, "largest_spin_moment_within_a_sphere_μB": 1.4}, "structure": {"cell": {"a": 4.957, "b": 7.201, "c": 13.648}, "sites": [["Mg", "4g", 0, 0.3014, 0], ["Mg", "4i", 0, 0, 0.1735], ["Mg", "8l", 0, 0.2576, 0.3732], ["Co", "4e", 0.2605, 0, 0], ["In", "4j", 0.5, 0, 0.3115]], "relaxed_in": "r²SCAN", "starting_structure": "a calculated one from the Alexandria database"}, "ground_state": {"method": "r²SCAN", "program": "dft", "energy_above_hull_meV_per_atom": 58, "magnetic_order": "antiferromagnetic"}, "notes_on_the_results": {"notes": ["In the calculated order, spins are parallel out to 4.96 Å, and opposed in all of the Co–Co pairs at 7.20 Å and in none at 7.33 Å. The real crystal's pattern can be another.", "It isn't an altermagnet, since a translation takes one spin's atoms to the other's, which makes the two spins' bands the same at every k-point. None of the orders that were searched is one.", "The remaining notes are on the crystal's structure and ground state.", "In its magnetic order, a distortion shifts atoms by up to 0.02 Å, which is averaged out in the structure that is given."]}}